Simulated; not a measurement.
{"formula": "RbCoF3", "space_group": "Pm-3m", "property": "the optical frequencies, with the atoms that move in each", "method": {"name": "lattice dynamics at Γ, starting from the crystal as relaxed in AM05", "program": "VASP 6.6.1", "run_in": "AM05", "as_run": ["VASP calculated the vibrations at Γ from displacements in AM05, for the relaxed crystal, in its magnetic order and averaged over that order's domains."], "in_general": "The harmonic frequencies at the zone centre of the primitive cell are calculated in the ground state's own method and magnetic order, for a metal or an insulator. They leave out the longitudinal shift, anharmonicity and the rest of the zone, so they can't show that a crystal is stable. Against 15 or more crystals' measurements, r²SCAN's and HSE06's highest frequency was typically 2 or 3% off, more if soft. Our DFT code gives the force constants, or VASP the forces on displaced atoms, from which our own scripts take them. The scripts impose the crystal's symmetry and the acoustic sum rule, and find the modes.", "caveats": ["The ground state's runs didn't search the filling of the open d or f shell, so a state of lower energy, perhaps with a gap, may have been missed."]}, "notes": ["VASP calculated the vibrations at Γ from displacements in AM05, for the relaxed crystal, in its magnetic order and averaged over that order's domains."], "structure": {"cell": {"a": 4.104}, "sites": [["Rb", "1a", 0, 0, 0], ["Co", "1b", 0.5, 0.5, 0.5], ["F", "3c", 0, 0.5, 0.5]], "relaxed_in": "AM05", "starting_structure": "a calculated one from the Materials Cloud three-dimensional crystals database, as copied in the data set Massive Atomic Diversity"}, "values": {"lowest_optical_vibration_at_Γ_in_cm⁻¹": 118, "highest_vibration_at_Γ_without_the_longitudinal_shift_in_cm⁻¹": 356}, "notes_on_the_results": {"notes": ["Optical vibrations at Γ in cm⁻¹, each with the element that has the largest share of its kinetic energy: 118 (×3, 57% Rb), 196 (×3, 100% F), 231 (×3, 69% F), 356 (×3, 88% F).", "Each element's frequency in cm⁻¹, if one of its atoms moved in every primitive cell, all in step, with the other atoms held, as a root mean square over sites and directions: Rb 92, Co 189 and F 251. The root mean square of all the frequencies at Γ, with the three acoustic ones as zero, is 216 cm⁻¹."]}, "run_times": {"this_calculation": ["VASP, AM05 forces in one displaced cell for Γ phonons, 8 runs (10 atoms, 648 k-points, spin-polarised): 4.3 to 12 min each on 16 vCPUs, summing to 61 min."]}}